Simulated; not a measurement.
{"formula": "PbFe3O(PO4)3", "space_group": "P2_1/m", "property": "relaxed structure and formation energy", "method": {"name": "r²SCAN+U (U = 2.5 eV on Fe)", "program": "our DFT code", "known_error": "On oxides and halides with a U in our tests, it missed measured formation enthalpies by 0.03 eV per atom and volumes by 1% on average. Its competing phases and elements may have used one too. Put on one zero, their energies agreed within 0.13 meV per atom in nine of ten, but about one magnetic run in fifty ended in another state."}, "notes": ["A learned potential took the relaxation's first steps, and DFT finished it. No distortion of lower symmetry was looked for, except any that an order of spins or orbitals brings, so the crystal may be unstable against one.", "The values with spin–orbit coupling rest on a further run, with no atom moved and the spins started along c. All the others leave it out. In our tests on six compounds, our DFT code and VASP differed by 0.01 eV per atom on average in the coupling's effect on the formation energy.", "The hull is built from a list of measured and predicted phases of these elements, in the same method. Most of those were relaxed by a learned potential and then loosely by DFT, which in a few left the potential's cell as it was.", "The energies of the metals with a U, and of O₂, F₂ and Cl₂, each have a shift that is fitted to measured formation enthalpies.", "A label such as Fe1 counts that element's sites, in the structure's order.", "The formation energy is relative to fcc Pb, Fe's fitted energy, black P (measured enthalpies usually start from red P or else from white P, which lies higher) and O₂'s fitted energy.", "Our list of phases has no other structure of this formula, so none was compared.", "In our tests on oxides, the gap in r²SCAN with a U missed measured ones by 0.5 eV on average, and was about as often too wide as too narrow.", "r²SCAN+U can choose the wrong magnetic order, or give one to a crystal that really has none."], "caution": "Some of these results are doubtful; see the notes after them.", "structure": {"cell": {"a": 7.615, "b": 6.385, "c": 10.411, "beta": 99.86}, "sites": [["Pb", "2e", 0.3359, 0.25, 0.7991], ["Fe", "2a", 0, 0, 0], ["Fe", "2e", 0.3466, 0.25, 0.1959], ["Fe", "2e", 0.7879, 0.25, 0.4414], ["P", "2e", 0.2161, 0.25, 0.4785], ["P", "2e", 0.6862, 0.25, 0.1152], ["P", "2e", 0.7458, 0.25, 0.7633], ["O", "2e", 0.0223, 0.25, 0.406], ["O", "2e", 0.122, 0.25, 0.0903], ["O", "2e", 0.3439, 0.25, 0.382], ["O", "2e", 0.4933, 0.25, 0.0416], ["O", "2e", 0.6535, 0.25, 0.2583], ["O", "2e", 0.7963, 0.25, 0.6286], ["O", "2e", 0.9205, 0.25, 0.8673], ["O", "4f", 0.2103, 0.5538, 0.9124], ["O", "4f", 0.2505, 0.0579, 0.5702], ["O", "4f", 0.3685, 0.5614, 0.2109]], "relaxed_in": "r²SCAN+U (U = 2.5 eV on Fe)", "before_relaxation": {"source": "a calculated one from the Materials Project", "space_group": "P2_1/m", "cell": {"a": 7.597, "b": 6.381, "c": 10.4, "beta": 99.87}, "sites": [["Pb", "2e", 0.3349, 0.25, 0.8005], ["Fe", "2a", 0, 0, 0], ["Fe", "2e", 0.3497, 0.25, 0.198], ["Fe", "2e", 0.7878, 0.25, 0.4415], ["P", "2e", 0.217, 0.25, 0.4798], ["P", "2e", 0.686, 0.25, 0.1146], ["P", "2e", 0.7457, 0.25, 0.763], ["O", "2e", 0.0223, 0.25, 0.408], ["O", "2e", 0.1209, 0.25, 0.0914], ["O", "2e", 0.3442, 0.25, 0.3829], ["O", "2e", 0.4929, 0.25, 0.0411], ["O", "2e", 0.654, 0.25, 0.2577], ["O", "2e", 0.7956, 0.25, 0.628], ["O", "2e", 0.9207, 0.25, 0.8666], ["O", "4f", 0.2108, 0.5541, 0.9133], ["O", "4f", 0.2512, 0.0577, 0.5707], ["O", "4f", 0.3683, 0.5613, 0.2112]]}}, "values": {"formation_energy_eV_per_atom": -2.162, "energy_above_hull_meV_per_atom": 0, "band_gap_eV": 2.29, "gap_is_direct": false, "least_direct_gap_eV": 2.4, "density_g_per_cm3": 4.5, "volume_Å3_per_atom": 12.47, "magnetic_order": "ferrimagnetic", "kind_of_order_is_decided_in_this_method": false, "net_moment_μB_per_formula_unit": 5.0, "formation_energy_with_spin_orbit_eV_per_atom": -2.143, "band_gap_with_spin_orbit_eV": 2.27, "dimensions_of_bonding": 3, "is_polar": false, "nearest_neighbours_Å": {"P–O": 1.51, "Fe–O": 1.87, "Pb–O": 2.54}, "neighbours": {"Pb": "7 O at 2.54 to 2.66 Å", "Fe1 and Fe2": "6 O at 1.87 to 2.32 Å [FeO₆ octahedron, uneven bonds, angles 65 to 115°]", "Fe3": "5 O at 1.88 to 2.00 Å [FeO₅ square pyramid]", "P1, P2 and P3": "4 O at 1.51 to 1.56 Å", "O1, O3 and O6": "1 P at 1.51 to 1.54 Å and 1 Fe at 1.88 to 1.94 Å (P–O–Fe 140 to 164°)", "O2": "3 Fe (1 at 1.87 and 2 at 2.00 Å)", "O4, O8, O9 and O10": "1 P at 1.53 to 1.55 Å, 1 Fe at 1.99 to 2.11 Å (P–O–Fe 102 to 139°) and 1 Pb at 2.54 to 2.66 Å", "O5": "1 P at 1.55 Å and 2 Fe at 2.00 and 2.32 Å", "O7": "1 P at 1.56 Å and 2 Fe at 2.13 Å"}, "shortest_distances_of_other_pairs_Å": {"Fe–Fe": 3.19, "Pb–Fe": 3.91}, "lowest_mixture_of_other_formulas": [{"formula": "FePO4", "space_group": "P-1", "share_of_atoms": 0.5, "formation_energy_eV_per_atom": -2.197, "structure_is_from": "the Materials Project"}, {"formula": "Pb3Fe2(PO4)4", "space_group": "P2_1/c", "share_of_atoms": 0.417, "formation_energy_eV_per_atom": -2.203, "structure_is_from": "the Materials Project"}, {"formula": "Fe2O3", "space_group": "R-3c", "share_of_atoms": 0.083, "formation_energy_eV_per_atom": -1.703, "structure_is_from": "the Materials Project"}], "energy_above_that_mixture_meV_per_atom": -3}, "notes_on_the_results": {"notes": ["Through its 7 O, Pb shares edges with 2 P, and corners with 7 Fe and 3 P. Through its 6 O, Fe1 shares edges with 2 Fe, and corners with 2 Pb, 2 Fe (Fe–O–Fe 126°) and 4 P. Through its 6 O, Fe2 shares an edge with 1 P, and corners with 3 Pb, 3 Fe (Fe–O–Fe 126°) and 3 P. Through its 5 O, Fe3 shares corners with 2 Pb, 1 Fe (Fe–O–Fe 126°) and 5 P. Through its 4 O, P1 shares an edge with 1 Pb, and corners with 4 Fe. Through its 4 O, P2 shares an edge with 1 Fe, and corners with 3 Pb and 3 Fe. Through its 4 O, P3 shares an edge with 1 Pb, and corners with 5 Fe.", "The FePO₄ in the mixture lies 17 meV per atom below a measured form, which is in space group P3_121 (COD 1518115).", "The relaxed crystal is itself among the listed phases, one from the Materials Project, and the Materials Project or the COD lists a sample in its space group.", "The magnetic order is undecided, since the lowest states are too close to rank with confidence.", "Occupations of the d shells' natural orbitals, out of 1 for each spin, with U = 2.5 eV on Fe: Fe1, majority 1.00 × 2, 0.99 × 3 and minority 0.28, 0.20, 0.12, 0.08, 0.06; Fe2, majority 1.00, 0.99 × 4 and minority 0.24, 0.21, 0.13, 0.11, 0.07; Fe3, majority 0.99 × 5 and minority 0.22, 0.19, 0.13, 0.11, 0.08.", "The band gap runs from the top of the valence bands at a point near k = (0, 0.42, 0) in the majority spin to the bottom of the conduction bands at the zone-boundary point k = (0, 0, 0.5) in the other. The least direct gap within one spin lies at the zone-boundary point k = (0, 0, 0.5). Here k is in the reciprocal axes of the conventional cell."]}, "run_times": {"relaxation_and_ground_state": ["The learned potential PET-OMat, first guess at the structure, which DFT may not use (40 atoms): 23 s on 4 vCPUs (AMD EPYC).", "Our DFT code, r²SCAN+U single point, 45 runs (spin-polarised): from 10 s (40 atoms, 18 k-points, light settings) to 48 s (80 atoms, 36 k-points) on 16 vCPUs, summing to 17 min.", "Our DFT code, r²SCAN+U relaxation, 3 runs (spin-polarised): from 32 s (40 atoms, 18 k-points, 7 steps) to 51 s (80 atoms, 12 k-points, 8 steps) on 16 vCPUs (AMD EPYC), summing to 1.9 min.", "Our DFT code, r²SCAN+U single point (40 atoms, 18 k-points, light settings): 50 s on 4 vCPUs (AMD EPYC).", "Our DFT code, r²SCAN+U single point with band energies, 4 runs (40 atoms, spin-polarised): from 32 s (18 k-points, bands at 17 k-points) to 78 s (72 k-points, bands at 62 k-points) on 16 vCPUs (AMD EPYC), summing to 3.3 min.", "Our DFT code, r²SCAN+U+SOC single point with band energies (40 atoms, 18 k-points, bands at 17 k-points): 6.9 min on 16 vCPUs (AMD EPYC).", "Together these used 7.8 vCPU-hours."]}}